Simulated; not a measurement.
{"formula": "Ti3Ni12Al", "space_group": "P4/mmm", "property": "electric field gradients and quadrupole couplings", "method": {"name": "r²SCAN", "program": "our DFT code", "known_error": "In our tests on 74 crystals, none a known magnet or with a U, 83 quadrupole couplings lay typically 10% from the measured ones, but small ones can be far off, and in four salts with nearly degenerate d orbitals Fe's Mössbauer splittings were mostly 1.6 to 3 times too large."}, "notes": ["The gradients are for atoms at rest. Vzz is the tensor's principal value of largest size. A coupling is the size of eQVzz/h, for the isotope's tabulated quadrupole moment Q (Stone, IAEA, INDC(NDS)-0833, 2021). A site's number counts its element's sites in the structure's order.", "The gradients are those of the magnetic state, whose order, uneven filling of the orbitals or slight distortion can give a site a gradient or an asymmetry that the structure's symmetry forbids. Where it makes a site's atoms differ, the largest is given. An NQR line leaves out the hyperfine field of that order, which would split it."], "caution": "Some of these results are doubtful; see the notes after them.", "values": {"sites": {"Ti1": {"Vzz_1e21_V_per_m2": -0.03}, "Ti2": {"Vzz_1e21_V_per_m2": 0.33, "asymmetry": 0.0, "isotope": "49Ti", "quadrupole_coupling_size_MHz": 1.99, "highest_NQR_line_MHz": 0.427}, "Ni1": {"Vzz_1e21_V_per_m2": -3.68, "asymmetry": 0.0, "isotope": "61Ni", "quadrupole_coupling_size_MHz": 14.4, "highest_NQR_line_MHz": 7.2}, "Ni2": {"Vzz_1e21_V_per_m2": -2.13, "asymmetry": 0.0, "isotope": "61Ni", "quadrupole_coupling_size_MHz": 8.32, "highest_NQR_line_MHz": 4.16}, "Ni3": {"Vzz_1e21_V_per_m2": -3.64, "asymmetry": 0.0, "isotope": "61Ni", "quadrupole_coupling_size_MHz": 14.3, "highest_NQR_line_MHz": 7.14}, "Ni4": {"Vzz_1e21_V_per_m2": -3.34, "asymmetry": 0.06, "isotope": "61Ni", "quadrupole_coupling_size_MHz": 13.1, "highest_NQR_line_MHz": 6.55}, "Ni5": {"Vzz_1e21_V_per_m2": -3.2, "asymmetry": 0.11, "isotope": "61Ni", "quadrupole_coupling_size_MHz": 12.5, "highest_NQR_line_MHz": 6.28}, "Al": {"Vzz_1e21_V_per_m2": -0.05, "asymmetry": 0.0, "Vzz_axis": "along c", "isotope": "27Al", "quadrupole_coupling_size_MHz": 0.176, "highest_NQR_line_MHz": 0.053}}}, "structure": {"cell": {"a": 3.564, "c": 14.186}, "sites": [["Ti", "1a", 0, 0, 0], ["Ti", "2g", 0, 0, 0.2541], ["Ni", "1c", 0.5, 0.5, 0], ["Ni", "1d", 0.5, 0.5, 0.5], ["Ni", "2h", 0.5, 0.5, 0.2513], ["Ni", "4i", 0, 0.5, 0.1257], ["Ni", "4i", 0, 0.5, 0.3771], ["Al", "1b", 0, 0, 0.5]], "relaxed_in": "r²SCAN", "starting_structure": "a calculated one from the Alexandria database"}, "ground_state": {"method": "r²SCAN", "program": "our DFT code", "energy_above_hull_meV_per_atom": 1, "magnetic_order": "ferromagnetic", "kind_of_order_is_decided_in_this_method": false}, "notes_on_the_results": {"notes": ["By Löwdin's projections, Al's p orbital along the axis of Vzz holds 0.89 electrons, and the two across it 0.85 each on average. These counts move charge from anions to cations, so they compare only between sites with like neighbours, and to about 0.03 electron. In our tests an imbalance of under 0.2 electron followed the gradient poorly.", "The gradient at Ni1, Ni2, Ni3, Ni4 and Ni5 is less sure than the known error says. In our repeats of gradients over 0.3 × 10²¹ V/m² that passed our other checks, our DFT code's and VASP's sizes differed by over a quarter at 17 of 48 sites of Ni and 12 of 44 of Ir, against 4% of all others.", "At Ti1, Ti2, Ni1, Ni2, Ni3, Ni4 and Ni5, a coarser mesh of k-points may change the gradient by up to a quarter, or by 0.04 × 10²¹ V/m² where it is small.", "At Ti1 the asymmetry comes out as 0.00, and 49Ti's coupling and highest NQR line as 0.18 and 0.039 MHz. Only Vzz is given as a value, and it shows only that the gradient is near zero, since in a metal so small a one may be mostly the k-mesh's noise.", "The remaining notes are on the crystal's structure and ground state.", "The magnetic order is undecided, since no order with opposed spins was tried. DFT often gives a metal weak moments that the real one lacks, so this one's may not be real."]}, "run_times": {"this_property": ["Our DFT code, r²SCAN single point with electric field gradients, 2 runs (16 atoms, spin-polarised): 57 s (484 k-points) and 80 s (972 k-points) on 16 vCPUs.", "Our DFT code, r²SCAN single point (16 atoms, 1,176 k-points, spin-polarised): 79 s on 16 vCPUs (AMD EPYC).", "Together these used 58 vCPU-minutes."]}}